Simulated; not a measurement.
{"material": "amorphous B₃₅Si₃₃Al₃₂ oxynitride with 38% N", "nominal_atomic_percent": {"Al": 13.34, "B": 14.59, "N": 22.16, "O": 36.16, "Si": 13.75}, "how_its_cells_were_made": "The learned potential PET-MAD-S 1.6 cooled 6 melts of about 102 atoms (starting temperature 3600 to 4400 K) at 100 to 120 K/ps, with its pressure corrected to DFT's, to 45% of their starting temperature, and then to 300 K in a few ps. VASP, in r²SCAN+rVV10 without spin, then relaxed each glass's atoms and volume at 0 K. Springs kept the hot anions from pairing. So fast a quench leaves more disorder than a real glass has, and the composition may really crystallise or unmix.", "caution": "Some of these results are doubtful; see the notes after them.", "cell": "Number 1 of 6. One cell's values scatter about the glass's.", "atoms_in_the_cell": {"Al": 14, "B": 15, "N": 23, "O": 37, "Si": 14}, "structure": {"method": "A learned potential's quench, last relaxed in r²SCAN+rVV10 by our DFT code.", "cubic_cell_side_angstrom": 10.492, "positions_angstrom": {"Al": [[3.03, 7.85, 5.89], [4.17, 10.19, 2.4], [0.94, 1.8, 4.55], [5.7, 9.66, 5.19], [0.62, 1.76, 7.68], [10.13, 3.31, 2.46], [7.54, 3.37, 8.35], [5.33, 0.81, 8.48], [1.2, 6.64, 8.47], [8.54, 0.24, 1.17], [5.02, 2.01, 3.34], [1.9, 4.11, 6.59], [2.96, 5.31, 3.28], [0.59, 3.77, 9.63]], "B": [[9.5, 10.39, 3.61], [10.03, 4.93, 7.7], [6.5, 2.72, 4.89], [5.94, 8.37, 2.36], [4.59, 1.77, 6.35], [1.02, 9.31, 4.39], [3.51, 6.1, 8.16], [2.03, 0.09, 6.11], [5.22, 5.21, 7.8], [4.31, 2.42, 0.37], [3.24, 4.96, 0.07], [9.34, 7.24, 5.36], [4.12, 3.83, 4.79], [1.47, 4.99, 1.62], [9.24, 6.12, 9.92]], "N": [[5.1, 9.05, 1.41], [4.91, 6.54, 8.27], [7.98, 5.62, 10.35], [1.79, 3.19, 8.3], [3.83, 3.68, 10.18], [0.16, 0.04, 4.26], [7.56, 2.42, 5.75], [2.83, 5.33, 1.38], [10.26, 5.43, 9.11], [9.29, 7.49, 10.39], [6.62, 2.89, 3.48], [3.79, 4.72, 7.5], [7.47, 9.98, 6.11], [4.95, 2.7, 5.29], [0.98, 5.28, 2.94], [3.99, 1.95, 1.79], [10.0, 10.12, 0.17], [4.57, 4.59, 3.68], [7.14, 7.55, 2.02], [5.82, 8.3, 3.83], [1.99, 9.26, 5.43], [9.08, 4.0, 7.26], [5.23, 9.53, 8.85]], "O": [[7.0, 1.53, 8.1], [6.27, 4.4, 7.83], [5.05, 0.31, 3.81], [0.62, 2.82, 6.1], [1.52, 0.32, 7.35], [2.43, 1.17, 5.33], [5.09, 0.53, 6.42], [0.72, 4.06, 0.87], [9.67, 1.75, 1.42], [9.41, 1.4, 6.84], [6.99, 7.75, 7.39], [8.7, 4.14, 1.94], [4.88, 1.51, 10.07], [8.39, 7.7, 4.52], [9.77, 2.8, 4.22], [2.76, 4.0, 5.05], [4.69, 8.46, 6.35], [0.72, 5.37, 7.04], [1.37, 2.38, 2.9], [10.23, 6.3, 4.95], [8.46, 10.3, 2.9], [9.43, 7.79, 6.58], [0.68, 8.24, 3.55], [2.47, 10.44, 2.49], [4.2, 2.12, 7.68], [2.52, 6.69, 4.5], [7.69, 3.08, 10.08], [10.32, 2.11, 9.35], [2.63, 6.99, 7.41], [0.78, 8.25, 8.9], [1.69, 1.45, 0.45], [8.87, 9.42, 8.41], [7.09, 10.43, 0.33], [7.0, 5.59, 3.91], [6.2, 4.53, 1.45], [6.61, 7.91, 10.04], [2.72, 5.83, 9.47]], "Si": [[5.94, 9.34, 10.42], [7.67, 4.22, 0.72], [7.77, 1.02, 6.71], [0.11, 1.15, 0.18], [9.28, 2.91, 5.86], [9.93, 8.84, 9.56], [5.46, 8.1, 7.87], [7.12, 7.19, 3.68], [8.19, 8.77, 7.1], [2.34, 1.46, 1.94], [0.9, 6.66, 3.9], [3.45, 3.38, 8.52], [6.17, 4.46, 3.07], [7.69, 7.18, 0.47]]}}, "density": {"method": "The volume that VASP's r²SCAN+rVV10 gave after the learned potential's quench.", "known_error": "It was 4% from the measured density (root mean square) in 45 oxide glasses and dense films.", "g_per_cm3": 2.66}, "thermal_conductivity": {"method": "Calculated by the harmonic theory of Allen and Feldman, in r²SCAN+rVV10 without spin, by our plane-wave PAW DFT code. That relaxed the cell's atoms again at its volume, to 0.003 eV/Å, and found its force constants by perturbation theory, at 500 eV and Γ. They were interpolated to 4×4×4 wavevectors, with the long-ranged forces of the Born charges. A mode's diffusivity sums its couplings to the others by the heat flux, and we gave that sum's delta function a Gaussian's standard deviation of 1.7 meV, which is four spacings of the lower half of the modes. The modes have Bose–Einstein statistics, and the structure is frozen at every temperature. Anharmonicity, the long free paths of sound waves, any electrons' heat and a film's interfaces are left out.", "known_error": "It usually reads low, and it failed its check on films. For about 55 bulk oxide glasses at room temperature, it gave a median 0.8 of the measured value, and 0.65 to 1.1 for eight in ten. About a quarter of those were measured as diffusivities, which we multiplied by our own heat capacities. For 19 oxide and nitride films the median was 0.8 too, but that range was 0.5 to 1.6, and it predicted the changes between one laboratory's films no better than assuming none. In–Zn and In–Ga–Zn oxides read 0.45 to 0.75, and no oxide of Hf or Zr could be checked. Other temperatures are nearly unchecked, and the cold values can be much lower still, as Si₃N₄'s was at 100 K.", "at_300_k_w_per_m_k": 1.04, "along_x_y_and_z_at_300_k_w_per_m_k": [0.97, 1.05, 1.12], "by_temperature_w_per_m_k": {"100 K": 0.429, "150 K": 0.654, "200 K": 0.823, "250 K": 0.95, "300 K": 1.04, "400 K": 1.17, "500 K": 1.25, "600 K": 1.3}}, "dielectric_response": {"method": "Perturbation theory in r²SCAN+rVV10 by our DFT code, on a shifted 2×2×2 mesh, with the ions' part from the harmonic modes at Γ. One soft mode can dominate that part in a cell.", "known_error": "These weren't themselves checked against measurements. In 356 oxide cells both constants were a median 2% above those of a method in VASP, whose static constant erred by about 25% against measured oxides. That one was 1.6 to 1.8 times too high for five of nine films with much La or Zr, and only 0.4 to 0.6 of the four highest measured constants, those of Nb₂O₅, SrTa₂O₆, LaLuO₃ and a bismuth borate.", "electronic_dielectric_constant": 2.98, "static_dielectric_constant": 7.08, "mean_born_charges_e": {"Al": 2.85, "B": 2.01, "N": -2.05, "O": -1.82, "Si": 3.17}}, "notes_on_the_results": {"caution": ["In this cell, as last relaxed in r²SCAN+rVV10 by our DFT code, boron has only two neighbours within 2 Å at 1 of 15 sites. The learned potential's fast quench often leaves such atoms, which a real glass needn't have. In r²SCAN+rVV10, cells with them typically have a harmonic mode at 1,800 to 2,100 cm⁻¹, which cells without them lack."]}, "run_times": ["r²SCAN+rVV10 relaxation, perturbation theory with a field and Allen–Feldman sums in our DFT code (103 atoms): 330 s on 16 vCPUs (AMD EPYC)."]}